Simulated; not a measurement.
{"formula": "TaMo3Se2S6", "space_group": "Pmm2", "property": "Bader charges", "method": {"name": "r²SCAN+rVV10, with Bader's analysis of the density", "program": "our DFT code", "known_error": "In our tests on over 100 crystals, our DFT code's and VASP's mean charges of an element differed by 0.01 e in the median, and by about 0.3 e at most, in perchlorates, where our DFT code's match a calculation with all the electrons."}, "notes": ["Sites are numbered by element in the order of the structure's list, and are given only where an element's atoms differ by 0.05 e or more.", "A Bader charge is not an oxidation state: in a salt it's usually smaller, and in an alloy it also counts how the atoms share the space.", "Our own script averages the atoms' charges, and gives any maximum of the density on a bond between two like atoms of a non-metal or metalloid to those atoms.", "Electrons between the atoms, as in an electride, count as an atom's unless the density has a maximum there.", "The values leave out spin–orbit coupling."], "structure": {"cell": {"a": 3.251, "b": 12.457, "c": 5.629}, "sites": [["Ta", "1a", 0, 0, 0], ["Mo", "1b", 0, 0.5, 0.3292], ["Mo", "1c", 0.5, 0, 0.5049], ["Mo", "1d", 0.5, 0.5, 0.8414], ["Se", "2h", 0.5, 0.3664, 0.5026], ["S", "2g", 0, 0.1231, 0.3398], ["S", "2g", 0, 0.3767, 0.0016], ["S", "2h", 0.5, 0.1253, 0.8336]], "relaxed_in": "r²SCAN+rVV10", "starting_structure": "a calculated one, made by putting other elements into a structure from the Materials Project or the Crystallography Open Database and relaxing it with the learned potential PET-OMat"}, "values": {"mean_charges_e": {"Ta": 1.88, "Mo": 1.22, "Se": -0.47, "S": -0.77}, "charges_of_unlike_sites_e": {"Mo1": 1.15, "Mo2": 1.28, "Mo3": 1.24, "S1": -0.77, "S2": -0.68, "S3": -0.85}, "mean_basin_volumes_Å3": {"Ta": 12.0, "Mo": 13.0, "Se": 23.3, "S": 21.7}}, "ground_state": {"method": "r²SCAN+rVV10", "program": "our DFT code", "energy_above_hull_meV_per_atom": 3, "magnetic_order": "none"}, "notes_on_the_results": {"notes": ["The remaining notes are on the crystal's structure and ground state.", "The ground state's Fermi level lies about 0.9 eV below a gap of about 0.4 eV, with 1 hole between them for every 12 atoms."]}, "run_times": {"this_property": ["Our DFT code, r²SCAN+rVV10 single point with Bader charges (12 atoms, 396 k-points): 23 s on 16 vCPUs (AMD EPYC)."]}}